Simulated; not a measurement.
{"formula": "Ag2PtIn", "space_group": "P4/mmm", "property": "relaxed structure and formation energy", "method": {"name": "r²SCAN", "program": "our DFT code", "known_error": "On alloys and other crystals with few anions or none in our tests, it missed measured formation enthalpies by 0.05 eV per atom and volumes by 1.5% on average. Its competing phases and elements may have used any of our builds. Put on one zero, their energies agreed within 0.13 meV per atom in nine of ten, but about one magnetic run in fifty ended in another state."}, "notes": ["A learned potential took the relaxation's first steps, and DFT finished it. No distortion of lower symmetry was looked for, except any that an order of spins or orbitals brings, so the crystal may be unstable against one.", "The values with spin–orbit coupling rest on a further run, with no atom moved. All the others leave it out. In our tests on six compounds, our DFT code and VASP differed by 0.01 eV per atom on average in the coupling's effect on the formation energy.", "The hull is built from a list of measured and predicted phases of these elements, in the same method. Most of those were relaxed by a learned potential and then loosely by DFT, which in a few left the potential's cell as it was.", "In our tests the cohesive energies of 22 transition metals missed by 0.4 eV per atom on average, and a compound carries its elements' errors in proportion.", "The states at the Fermi level are averaged over about 0.1 eV.", "The formation energy is relative to fcc Ag, fcc Pt and tetragonal In.", "Our list of phases has no other structure of this formula, so none was compared."], "structure": {"cell": {"a": 3.99, "c": 4.38}, "sites": [["Ag", "2e", 0, 0.5, 0.5], ["Pt", "1a", 0, 0, 0], ["In", "1c", 0.5, 0.5, 0]], "relaxed_in": "r²SCAN", "before_relaxation": {"source": "a calculated one from the Alexandria database", "space_group": "P4/mmm", "cell": {"a": 4.041, "c": 4.401}, "sites": [["Ag", "2e", 0, 0.5, 0.5], ["Pt", "1a", 0, 0, 0], ["In", "1c", 0.5, 0.5, 0]]}}, "values": {"formation_energy_eV_per_atom": -0.217, "energy_above_hull_meV_per_atom": 96, "cohesive_energy_eV_per_atom": 3.67, "band_gap_eV": 0.0, "states_at_fermi_level_per_eV_per_atom": 0.34, "unenhanced_sommerfeld_coefficient_mJ_per_K2_per_mol_of_atoms": 0.79, "density_g_per_cm3": 12.52, "volume_Å3_per_atom": 17.43, "magnetic_order": "none", "formation_energy_with_spin_orbit_eV_per_atom": -0.197, "band_gap_with_spin_orbit_eV": 0.0, "states_at_fermi_level_with_spin_orbit_per_eV_per_atom": 0.35, "dimensions_of_bonding": 3, "is_polar": false, "nearest_neighbours_Å": {"Ag–Ag": 2.82, "Pt–In": 2.82}, "neighbours": {"Ag": "4 Ag at 2.82 Å, 4 Pt at 2.96 Å and 4 In at 2.96 Å [cuboctahedron]", "Pt": "4 In at 2.82 Å and 8 Ag at 2.96 Å [cuboctahedron]", "In": "4 Pt at 2.82 Å and 8 Ag at 2.96 Å [cuboctahedron]"}, "shortest_distances_of_other_pairs_Å": {"Pt–Pt": 3.99, "In–In": 3.99}, "lowest_mixture_of_other_formulas": [{"formula": "PtIn", "space_group": "P6_3/mmc", "share_of_atoms": 0.5, "formation_energy_eV_per_atom": -0.626, "structure_is_from": "OQMD"}, {"formula": "Ag", "share_of_atoms": 0.5}], "energy_above_that_mixture_meV_per_atom": 96}, "notes_on_the_results": {"notes": ["No lower state came from starting with parallel spins."]}, "run_times": {"relaxation_and_ground_state": ["The learned potential PET-MAD, first guess at the structure, which DFT may not use (4 atoms): 10 s on 4 vCPUs (AMD EPYC).", "Our DFT code, r²SCAN single point, 4 runs (4 atoms): from 4 s (490 k-points, light settings) to 9 s (490 k-points, spin-polarised, light settings) on 4 vCPUs, summing to 26 s.", "Our DFT code, r²SCAN relaxation (4 atoms, 588 k-points, 4 steps): 13 s on 4 vCPUs (Intel Xeon).", "Our DFT code, r²SCAN relaxation (4 atoms, 2,880 k-points, 6 steps): 21 s on 16 vCPUs (Intel Xeon).", "Our DFT code, r²SCAN single point with band energies (4 atoms, 588 k-points, bands at 273 k-points): 7 s on 4 vCPUs (AMD EPYC).", "Our DFT code, r²SCAN single point with density of states (4 atoms, 2,000 k-points): 17 s on 4 vCPUs (Intel Xeon).", "Our DFT code, r²SCAN+SOC single point with density of states (4 atoms, 2,000 k-points): 11 s on 16 vCPUs (AMD EPYC).", "Together these used 13 vCPU-minutes."]}}